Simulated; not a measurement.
{"formula": "LaBO3", "space_group": "P2_1/m", "property": "point defect", "of": {"defect": "Be on B's site"}, "method": {"name": "r²SCAN supercell at one k-point, searched from several starting structures in PBEsol, corrected for its size, and set against HSE06's band edges", "program": "VASP 6.6.1, with our DFT code for the band edges and the permittivity, and pydefect 0.10.1 for the correction", "known_error": "Twenty-four acceptors' levels were 0.26 eV from measured ones on average, and mostly too deep, and localised holes were up to 0.8 eV too deep; formation energies were 0.5 eV off for Schottky and Frenkel pairs, nearly all in halides, and a like calculation of neutral oxygen vacancies was 0.8 eV off."}, "notes": ["Charges from +1 to −1 were calculated, in a supercell of 60 atoms whose images lie 10.0 Å apart. There, at one mean-value k-point, away from Γ, VASP relaxed ten defect structures with PBEsol, and then, with r²SCAN, the best at each charge that the defect held. A relaxation stops, often at its first step in the second functional, once it is predicted to gain under 4 meV more in the first or 8 meV in the second, and that gain is counted. One that runs out of steps may have up to 50 meV left. The size correction (after Kumagai and Oba) uses a static permittivity of 11.9 to 17.5 by axis.", "The remaining notes are on the crystal's structure and ground state.", "A real form can lie above another if it is made at high pressure or temperature. DFT can also misrank two forms, as r²SCAN puts rutile above anatase, and hcp Co above bcc.", "The gap in r²SCAN is typically 20 to 30% too narrow, by our tests."], "caution": "Some of these results are doubtful; see the notes after them.", "structure": {"cell": {"a": 4.188, "b": 5.09, "c": 6.339, "beta": 107.87}, "sites": [["La", "2e", 0.12, 0.25, 0.2756], ["B", "2e", 0.4974, 0.25, 0.753], ["O", "2e", 0.8264, 0.25, 0.8836], ["O", "4f", 0.3421, 0.0173, 0.6721]], "relaxed_in": "r²SCAN", "starting_structure": "a measured one from the Crystallography Open Database"}, "values": {"host_band_gap_eV": 6.25, "stable_charges": [1, 0, -1], "transition_levels": [{"charges": "+1/0", "above_valence_band_eV": null, "below_conduction_band_eV": null}, {"charges": "0/-1", "above_valence_band_eV": 1.02, "below_conduction_band_eV": 5.23, "kind": "hole localised at the defect"}], "formation_energy_with_fermi_level_at_valence_band_top_eV": {"+1": 1.5, "0": 1.86, "-1": 2.88}, "formation_energy_with_fermi_level_in_mid_gap_eV": -0.25, "growth_for_these_energies": {"favours_the_defect": "most", "chemical_potentials_from_elements_at_0_K_eV": {"Be": -4.86, "B": -5.7}, "in_equilibrium_with": ["O₂ gas at 1000 K and 1 bar", "solid La₂₆O₂₇(BO₃)₈ from the Materials Project", "solid BeO from the Materials Project"]}, "unpaired_electrons": {"+1": 0, "0": 1, "-1": 0}, "capture_of_a_carrier": {"charge_before": 0, "captures": "electron", "zero_phonon_line_eV": 5.23, "relaxation_energy_eV": 1.53, "mean_phonon_energy_meV": 63, "huang_rhys_factor": 24.3, "classical_barrier_to_nonradiative_capture_eV": 2.25, "emission_peak_if_radiative_eV": 3.7, "emission_width_at_300_K_eV": 0.8}}, "ground_state": {"method": "r²SCAN", "program": "our DFT code", "energy_above_hull_meV_per_atom": 16, "magnetic_order": "none"}, "notes_on_the_results": {"notes": ["Aligned by the mean electrostatic potential, HSE06's valence-band top lies 0.76 eV below r²SCAN's, and its conduction-band bottom 0.71 eV above r²SCAN's, whose gap is 4.78 eV with the supercell's settings. Unless it is said below, a deep level stays put while those edges move, so its depth changes by that edge's shift.", "The level (+1/0) isn't settled, since if the localised hole comes out too deep, it comes out too near the valence band. The crossing (+1/−1) doesn't depend on that, and lies 0.69 eV above the valence-band top. At the level (0/−1) the hole is localised on a pair of O that were 2.58 Å apart. Its energy is taken from the orbital that it empties, in the distorted cell with that orbital filled, since r²SCAN would spread it out, and moves with the valence-band top from r²SCAN to HSE06.", "At a charge of −1, it has 3 O at 1.52 Å, where B had 3 O at 1.37 Å. At a charge of +1, it has 3 O at 1.43 to 1.57 Å, where B had 3 O at 1.37 Å, and lies 0.3 Å off the site, and one O atom has moved 1.4 Å off its site, and two O have formed a bond of 1.58 Å. At a charge of 0 the defect has the localised hole. It is shared by two O, which close from 2.58 to 2.31 Å and hold 44% and 41% of its orbital.", "At a charge of 0 the defect can capture an electron from the conduction-band bottom, which frees 5.23 eV. The atoms then move, by 3.3 amu^½ Å in mass-weighted distance, and give 1.53 eV to phonons, so the emission peaks at 3.70 eV. Of that relaxation, 0.49 eV is the correction for the cell's size, mostly for the ions' polarisation beyond it. The motion and its forces are only those within the cell. By the forces that set off that motion, the phonons' mean energy is 63 meV, and so the Huang–Rhys factor is 24. That makes the band 0.73 eV wide at half its height in the cold, and 0.80 eV at 300 K. The two states' parabolas cross 2.2 eV up, which is the classical barrier to capture without light. Any error in HSE06's gap passes into these energies. Stiff modes rule the phonons' mean energy, so the Huang–Rhys factor is a lower bound. In our tests in GaN, this method's emission peaks were 0.15 to 0.9 eV too low.", "Much of the conduction-band bottom lies on La, whose 4f levels r²SCAN misplaces, so the defect's levels are less sure than usual.", "By this method a hole also traps itself in the perfect crystal, by 0.56 eV, so no more than the rest of its depth binds it to the defect.", "These numbers aren't settled, and are only for information. Counted from the valence-band top, the runs put the level (+1/0) at 0.36 eV.", "O₂ is taken as no richer than at 1000 K and 1 bar, and all else is at 0 K. With the Fermi level less than 3.37 eV below the conduction-band bottom its energy is below zero, so it would form until it had pushed the Fermi level back.", "The charge 0 may not be stable, since its hole moves with a band edge that may lie far beyond HSE06's. This Be has no valence electron left to give once the defect's charge is −1, so at +1 the further holes are on the host's atoms. Only the nearest neighbours are listed, so longer bonds may be left out. HSE06 often makes so wide a gap too narrow, by a few tenths of an eV or, in the widest, by over 2 eV, so levels may lie further from one edge or both than is given, and one just inside the true gap may be missed. The edges' error also passes into the formation energies of charged states, and of those with a shallow or localised carrier.", "The remaining notes are on the crystal's structure and ground state.", "The crystal lies 16 meV per atom above another structure of this formula, a measured one (COD 2208746) in space group Pnma."]}, "run_times": {"this_property": ["Our DFT code, r²SCAN single point (10 atoms, 72 k-points): 7 s on 4 vCPUs (AMD EPYC).", "Our DFT code, HSE06 single point with band energies (10 atoms, 40 k-points, bands at 3 k-points): 35 s on 16 vCPUs (AMD EPYC).", "Our DFT code, r²SCAN single point with band energies (10 atoms, 144 k-points, bands at 4 k-points): 9 s on 4 vCPUs (AMD EPYC).", "Our DFT code, r²SCAN DFPT Γ-point phonons, permittivity and Born charges with their ground state (10 atoms, 72 k-points, further k-points of its own for the field's response): 13 s on 16 vCPUs (AMD EPYC).", "pydefect, finite-size charge corrections, 16 runs: 2 to 4 s each on 4 vCPUs (AMD EPYC), summing to 42 s.", "Its runs, timed or not, include those on the perfect crystal, and any on an element, but not those behind its hull of competing phases."]}}